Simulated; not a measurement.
{"film": "amorphous InGaZnO₄", "defect": "an added O₂ molecule", "series": "O₂ molecules in amorphous InGaZnO₄, from site to site", "method": "Plane-wave PAW DFT in our DFT code, at the one k-point (¼, ¼, ¼) and at the film's own fixed lattice. r²SCAN found the structures, with the middle of a smooth cutoff at 330 eV in the searches and then at 540 eV. HSE06, DD-PBE0 and HISS are single points at those structures, at 510 eV. DD-PBE0 has 1/ε∞ = 0.276 of exact exchange, by the film's calculated ε∞, and HISS is a double range-separated hybrid. An even number of electrons was relaxed without spin, and then tested for a lower magnetic state in r²SCAN, but not in the hybrids. \"HSE06, relaxed\" is no single point, but has each structure converged again in HSE06. At each charge DFT relaxed starting structures about the site. Where a first round of those gave a form of the wanted sort, with an even number of electrons, a learned potential proposed more. The lowest form of that sort was taken, which needn't be the lowest in the cell. Where hops were searched, it then settled, step by step, into any lower minimum that it reaches with its charge kept, either over less than 0.2 eV or, if that minimum is no hop away, by a way no higher than its lowest hop. The film wasn't annealed about it. The two added O stay bonded: as a molecule at 0, a superoxide at −1 and a peroxide at −2. Unlike other even forms, the molecule was relaxed with spin, as a triplet, and has to keep at least 1.4 of its spin of 2 on its own atoms. Two separate added O may lie lower, and so may the charge −4, as two oxide ions. The first starts lay within about 3.5 Å of the chosen O, and were followed wherever they relaxed to. No dispersion correction was added, which would lower a molecule's energy in the film. Its turning and rattling are treated as harmonic vibrations, which is crude in a wide void. A formation energy has the Fermi level at the same method's conduction edge, counts O from ½O₂ at rest, and has Kumagai and Oba's correction for a charge's images. A level (q/q′) is the Fermi level at which those charges' lowest forms tie. Unless they say otherwise, levels are counted from the same method's conduction edge in the perfect cell, with its atoms at rest, so a positive one is in the band. The valence edge is that cell's highest filled level, and a level under it means that the holes would rather be in the band. Two charges' forms may lie at different places, and what is calculated from both then includes the energy of that move. The edges are from a 2×2×2 mesh through Γ. Electrons that spread over more than a quarter of the atoms are the band's, and give no value. Atoms' charges and spins, lengths and harmonic wavenumbers are r²SCAN's, the last with all but the defect's own atoms held. A free energy adds the ideal gases, those atoms' modes and an O₂'s spin states, less the chosen O's three modes for each O of the film that those atoms include or replace, and no other change in the film's vibrations or edges. To see whether the glass itself had relaxed, each of r²SCAN's forms was undone and relaxed, which can miss a gain. A form one hop away wasn't, and may include one. It's the end of a hop that was recorded, and others may end lower. In, Ga and Zn count as bonded to O, F or N within 2.65, 2.35 and 2.5 Å, and to Cl within 0.35 more. Two anions are bonded within 2.1 Å, or 2.3 with Cl. A metal's count of O leaves out an added O₂. Its bond to O is broken or made if it passes that length by 0.15 Å on both sides. Coordinates are in Å from the middle of the defect's anions, or from the O that has most of a lone hole, as are a form's distances to the chosen site and to other forms. The film's change leaves out any atom that is added or taken out, with its bonds.", "film's_making": "The film is modelled by 8 cubic, periodic and stoichiometric cells of 168 atoms, with no surface and no hydrogen of their own. A learned potential cooled each from a melt, at 10 K/ps from 1,900 to 700 K, at no pressure. r²SCAN relaxed the cells to zero pressure, though a cube keeps a shear stress of about 1 GPa, and aged them: it put a vacancy (neutral, and +2) or a proton at each O, or a hydride beside each metal atom, relaxed, undid that and relaxed again, and kept any form that was over 0.04 eV lower with no O–O or metal–metal bond. A wider search can still find lower ones. A sputtered or ALD film isn't made so, and its structure may differ.", "known_errors": "At 30 sites of ten such defects in three compositions, r²SCAN's search was repeated with up to twice the starts and other random shakes. Of their 55 forms, 51 kept their energy within 0.05 eV. The other four differed by 0.3 to 0.5 eV (20 to 35% of r²SCAN's mean gap), two each way, so a search can miss a lower form. In cells four times as large, relaxed again in r²SCAN at the lower cutoff and with no new search, 55 formation energies moved by 0.13 eV, and 39 levels by 0.12 (root mean squares; both about 9% of that gap). Those of charged added O, of two holes and of two trapped electrons moved by up to 0.5. At the same structures, 16 r²SCAN levels differed in VASP by 0.04 eV, and 47 formation energies by 0.08 (root mean squares; 3 and 6% of that gap). From each method's conduction edge, 27 two-electron levels of added O, and of N, F or Cl in an O's place, lay on average 0.60 eV higher in r²SCAN than in the RPA with G₀W₀'s edge, and 0.42 higher in HSE06 (20 and 14% of G₀W₀'s gap). DD-PBE0's and HISS's differed from the RPA's by 2 and 4% of it (root mean squares).", "lab_check": "No energy or level of this defect in an amorphous film was compared with a measurement, so those and their trends with composition are unchecked. We found no sound measured energy of a peroxide of In, Ga or Zn. In crystals, the enthalpies of making Li₂O₂, SrO₂ and BaO₂ from their metals' oxides and O₂ were compared with measured ones, at 298 K and with r²SCAN's harmonic modes. HSE06's were too high by 0.29 eV for each added O (a root mean square; 49% of their size), which misses our bar of 0.2 eV, DD-PBE0's by 49%, HISS's by 41% and r²SCAN's by 27%. HSE06's changes between metals were off by 17% of the measured changes, within our bar of 50%. HSE06's gap of amorphous InGaZnO₄ is 21% under measured ones, and DD-PBE0's and HISS's are 8 to 9% over.", "cell": {"atoms": "In24 Ga24 Zn24 O96", "side_Å": 12.75, "film's_density_g/cm³": 5.84}, "site": "cell 6, site 111, an O that was chosen beside its cell's widest void", "cell's_gap_eV": {"r²SCAN": 1.39, "HSE06": 2.47, "DD-PBE0": 3.43, "HISS": 3.43, "HSE06, relaxed": 2.52}, "calculated_static_permittivity_in_the_correction": 13.1, "charges": [{"charge": "0", "starting_structures": "25, of which 2 shared their charge with a band, or had another spin on the molecule", "it_is": "a triplet O₂ molecule", "bonds": ["O–O at 1.215 Å"], "its_anions": [{"atom": "O", "its_metals_(and_how_many_O_each_has)": "none", "Bader_charge_e": -0.09, "spin": 0.87}, {"atom": "O", "its_metals_(and_how_many_O_each_has)": "Zn at 2.25 Å (4 O)", "Bader_charge_e": -0.08, "spin": 0.88}], "from_the_chosen_site_Å": 2.39, "film's_change": {"furthest_move": "O by 0.31 Å"}, "its_own_atoms'_wavenumbers_cm⁻¹": [1490, 245, 236, 191, 155, 105], "formation_energy_eV": {"r²SCAN": 1.12, "HSE06": 1.62, "DD-PBE0": 1.59, "HISS": 1.48, "HSE06, relaxed": 1.59}, "to_add_for_a_free_energy_eV": {"against": "0.2 bar of O₂", "100 °C": 0.66, "250 °C": 0.9}}, {"charge": "−1", "starting_structures": "14", "it_is": "a superoxide ion", "bonds": ["O–O at 1.316 Å"], "its_anions": [{"atom": "O", "its_metals_(and_how_many_O_each_has)": "In at 2.43 Å (6 O), In at 2.62 Å (5 O)", "Bader_charge_e": -0.35, "spin": 0.51}, {"atom": "O", "its_metals_(and_how_many_O_each_has)": "Ga at 2.10 Å (5 O), Zn at 2.16 Å (4 O)", "Bader_charge_e": -0.47, "spin": 0.36}], "from_the_chosen_site_Å": 2.27, "film's_change": {"furthest_move": "O by 0.46 Å"}, "atoms_within_3.5_Å_xyz": "O 0.11 -0.19 0.62; O -0.11 0.19 -0.62; Ga -0.41 -1.33 -2.05; O 2.49 0.56 0.13; O -0.02 -2.58 -0.55; Zn -1.13 1.82 -1.59; In -1.74 -2.04 0.59; O -2.51 -0.13 1.12; In 1.63 1.19 1.94; Ga -1.51 0.23 2.61; O -2.20 -1.58 -1.38; O -0.41 1.65 2.57; O -0.68 0.47 -2.97; O -0.95 -1.55 2.70; O 1.32 -1.29 -2.87", "its_own_atoms'_wavenumbers_cm⁻¹": [1181, 441, 306, 236, 221, 194], "highest_filled_Kohn–Sham_level,_where_it's_over_the_valence_edge_and_lies_at_the_defect,_from_the_conduction_edge_eV": {"r²SCAN": -0.8, "HSE06": -2.01, "DD-PBE0": -2.99, "HISS": -3.1, "HSE06, relaxed": -1.92}, "formation_energy_eV": {"r²SCAN": 0.59, "HSE06": 0.8, "DD-PBE0": 0.35, "HISS": 0.15, "HSE06, relaxed": 0.74}, "of_which_the_images'_correction_in_r²SCAN_eV": 0.11, "to_add_for_a_free_energy_eV": {"against": "0.2 bar of O₂", "100 °C": 0.72}}, {"charge": "−2", "starting_structures": "40", "it_is": "a peroxide ion", "bonds": ["O–O at 1.469 Å"], "its_anions": [{"atom": "O", "its_metals_(and_how_many_O_each_has)": "Zn at 2.00 Å (4 O), Ga at 2.01 Å (5 O)", "Bader_charge_e": -0.73}, {"atom": "O", "its_metals_(and_how_many_O_each_has)": "Ga at 2.12 Å (4 O), In at 2.33 Å (5 O), In at 2.38 Å (5 O)", "Bader_charge_e": -0.72}], "from_the_chosen_site_Å": 2.41, "film's_change": {"furthest_move": "Zn by 0.84 Å", "move_over_0.5_Å": "1 Zn and 2 O", "bonds_broken": "1 In–O and 1 Zn–O", "bonds_made": "1 Zn–O"}, "atoms_within_3.5_Å_xyz": "O -0.08 0.24 -0.69; O 0.08 -0.24 0.69; Ga -0.26 -1.18 -2.09; In -1.50 -1.94 0.49; Zn -0.96 1.81 -1.58; Ga -1.13 0.29 2.34; O 0.13 -2.56 -0.73; O 2.61 0.58 -0.10; In 1.77 1.09 1.71; O -2.56 -0.17 1.20; O -2.08 -1.52 -1.48; O -0.11 1.78 2.46; O -0.79 -1.53 2.66; O -0.55 0.55 -3.10", "its_own_atoms'_wavenumbers_cm⁻¹": [894, 506, 388, 349, 312, 256], "highest_filled_Kohn–Sham_level,_where_it's_over_the_valence_edge_and_lies_at_the_defect,_from_the_conduction_edge_eV": {"r²SCAN": -0.45, "HSE06": -1.58, "DD-PBE0": -2.54, "HISS": -2.61, "HSE06, relaxed": -1.5}, "formation_energy_eV": {"r²SCAN": 0.42, "HSE06": 0.38, "DD-PBE0": -0.48, "HISS": -0.76, "HSE06, relaxed": 0.3}, "of_which_the_images'_correction_in_r²SCAN_eV": 0.44, "to_add_for_a_free_energy_eV": {"against": "0.2 bar of O₂", "100 °C": 0.77}}], "between_the_charges'_forms_in_r²SCAN_Å": {"0 and −1": 0.6, "0 and −2": 0.6, "−1 and −2": 0.2}, "levels_from_the_conduction_edge_eV": {"(0/−2)": {"r²SCAN": -0.35, "HSE06": -0.62, "DD-PBE0": -1.03, "HISS": -1.12, "HSE06, relaxed": -0.65}, "(0/−1)": {"r²SCAN": -0.54, "HSE06": -0.82, "DD-PBE0": -1.23, "HISS": -1.33, "HSE06, relaxed": -0.85}, "(−1/−2)": {"r²SCAN": -0.16, "HSE06": -0.42, "DD-PBE0": -0.83, "HISS": -0.91, "HSE06, relaxed": -0.45}}, "correlation_energy_U,_the_second_electron's_level_less_the_first's_eV": {"r²SCAN": 0.37, "HSE06": 0.4, "DD-PBE0": 0.4, "HISS": 0.41, "HSE06, relaxed": 0.41}, "stablest_of_these_charges_at_the_conduction_edge,_before_any_hop": {"r²SCAN": "−2", "HSE06": "−2", "DD-PBE0": "−2", "HISS": "−2", "HSE06, relaxed": "−2"}, "those_methods_agree_on_it": true, "note_on_the_runs": "A run of rough relaxations has up to four, with the time of all and the steps of the longest.", "run_times": ["rough r²SCAN relaxations of a search, in our DFT code, 7 runs (170 atoms): 416 to 2,352 s each on 8 vCPUs (AMD EPYC, Intel Xeon).", "rough r²SCAN relaxations of a search, in our DFT code, 28 runs (168 to 170 atoms): 53 to 2,549 s each on 4 vCPUs (AMD EPYC, Intel Xeon).", "relaxations with a learned potential, and not DFT, 2 runs (170 atoms): 5 to 7 s each on one shared H100.", "r²SCAN relaxation and single point, in our DFT code (170 atoms): 464 s on 16 vCPUs (AMD EPYC).", "single points in HSE06, DD-PBE0, HISS, with the search for lower states, in our DFT code, 3 runs (170 atoms): 64 to 209 s each on one H100.", "HSE06 relaxation and single point, in our DFT code, 3 runs (170 atoms): 23 to 88 s each on one H100.", "r²SCAN force constants by finite differences, in our DFT code, 4 runs (168 to 170 atoms): 406 to 1,893 s each on 8 vCPUs (Intel Xeon).", "r²SCAN relaxation and single point, in our DFT code, 2 runs (170 atoms): 345 to 1,133 s each on 8 vCPUs (Intel Xeon).", "the molecule O₂ in each method, in our DFT code (2 atoms): 231 s on 8 vCPUs (AMD EPYC).", "r²SCAN relaxation and single point, in our DFT code (168 atoms): 17 s on one H100.", "single points in HSE06, DD-PBE0, HISS, with the search for lower states, in our DFT code (168 atoms): 39 s on one H200.", "HSE06 relaxation and single point, in our DFT code (168 atoms): 20 s on one H200.", "single points in r²SCAN, HSE06, DD-PBE0, HISS, with the search for lower states, in our DFT code (168 atoms): 146 s on one H100.", "single points in HSE06, with the search for lower states, in our DFT code (168 atoms): 40 s on one H100."]}